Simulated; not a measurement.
{"formula": "Zr2FeSb", "space_group": "P2_1/m", "property": "Bader charges", "method": {"name": "r²SCAN, with Bader's analysis of the density", "program": "our DFT code", "known_error": "In our tests on over 100 crystals, our DFT code's and VASP's mean charges of an element differed by 0.01 e in the median, and by about 0.3 e at most, in perchlorates, where our DFT code's match a calculation with all the electrons."}, "notes": ["A Bader charge is not an oxidation state: in a salt it's usually smaller, and in an alloy it also counts how the atoms share the space.", "Our own script averages the atoms' charges, and gives any maximum of the density on a bond between two like atoms of a non-metal or metalloid to those atoms.", "Electrons between the atoms, as in an electride, count as an atom's unless the density has a maximum there.", "The values leave out spin–orbit coupling.", "The remaining notes are on the crystal's structure and ground state.", "r²SCAN puts the magnetic metals Cr, Fe and Co too low in energy beside many of their compounds, so one that has been made can seem unstable, most of all where that element is among its competing phases.", "r²SCAN can give a metal moments that are too large, or that the real one lacks, and can choose the wrong order."], "values": {"mean_charges_e": {"Zr": 1.33, "Fe": -1.25, "Sb": -1.41}, "mean_basin_volumes_Å3": {"Zr": 16.3, "Fe": 19.9, "Sb": 28.9}}, "structure": {"cell": {"a": 5.711, "b": 3.861, "c": 7.844, "beta": 109.74}, "sites": [["Zr", "2e", 0.179, 0.25, 0.4066], ["Zr", "2e", 0.7539, 0.25, 0.9437], ["Fe", "2e", 0.1167, 0.25, 0.79], ["Sb", "2e", 0.6201, 0.25, 0.2871]], "relaxed_in": "r²SCAN", "starting_structure": "a calculated one from the Alexandria database"}, "ground_state": {"method": "r²SCAN", "program": "our DFT code", "energy_above_hull_meV_per_atom": 139, "magnetic_order": "antiferromagnetic"}, "run_times": {"this_property": ["Our DFT code, r²SCAN single point with Bader charges (16 atoms, 320 k-points, spin-polarised): 4.2 min on 16 vCPUs (Intel Xeon)."]}}